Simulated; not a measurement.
{"material": "amorphous SiO₂/largely crystalline HfO₂ with an oxide layer of 50% Mg and 50% Sm", "family": "dipole layers between amorphous silica and largely crystalline hafnia", "design": {"dopant": "Mg", "codopant": "Sm", "share": 50}, "added_cations_1e14_per_cm2": {"Mg": 3.63, "Sm": 3.63}, "method": "Learned potentials made this structure. NEP89 quenched the two films, and PET-MAD relaxed them, and then, with every mass set to 25 u, melted the middle of the stack at 5000 K, held it at 3200 K for 4.5 ps, cooled it to 1400 K in 9 ps and then to 100 K, and relaxed it. r²SCAN in our DFT code at 500 eV (PAW, Γ point, dipole correction) then relaxed it for up to 12 steps, towards 0.12 eV/Å. Atoms tagged 0 stayed where the potentials put them, and those tagged 2 moved as one body. The undoped stacks' and crystalline oxides' values were calculated beforehand in our DFT code, with the same PAW files. A threshold shift is the vacuum step of a blank, which is the same stack with a layer of HfO₂, less this stack's. The learned potential is poor for open 4f shells, so it melted Y in place of Sm, and only the DFT relaxation tells the two apart. There Sm is trivalent, with its 4f electrons held in the core, so their levels are left out of the gap.", "check_against_measurements": "This method missed its check: for six elements, differences between mean shifts were 0.32 V off, where 0.25 was allowed and predicting no change gives 0.44. That supports a large change's direction, and not its size. The other quantities are unchecked. No measured shift was compared for Sm.", "limits": "There is no silicon channel, gate metal or fixed charge, and the layer was put at the interface by hand. The potentials have no explicit long-range electrostatics. PET-MAD's energies favour large dipoles more than r²SCAN's do, so it probably exaggerates differences between layers. The slab's free faces can set its gap. The melt's height is fixed by an assumed volume for each oxide, which the added thickness mostly repeats.", "note": "This is one small glass. Its step scatters from glass to glass by 0.6 to 1.2 V, depending on the layer, so only the mean of many is a prediction. A state's shares are as our DFT code divides it among the atoms, and another division would give other shares.", "caution": "Some of these results are doubtful; see the notes after them.", "zero_of_the_shifts": "The blank only adds HfO₂ to HfO₂, which should shift nothing, yet its vacuum step lies 0.26 ± 0.05 V from that of the stack with no layer, for an unknown cause. So the zero of these shifts is unsure by about that much, and those from the blank were mostly more negative than the measured ones.", "threshold_shift_of_all_cells_V": {"mean": -0.436, "standard_error": 0.072, "cells": 128, "mean_from_the_stack_with_no_layer": -0.172}, "r2SCAN": {"vacuum_step_hafnia_less_silica_eV": -1.153, "slab_gap_eV": 3.749, "highest_filled_state_shares": {"Si": 0.0, "O": 0.95, "Hf": 0.05, "Sm": 0.0, "Mg": 0.0}, "lowest_empty_state_shares": {"Si": 0.01, "O": 0.47, "Hf": 0.48, "Sm": 0.03, "Mg": 0.01}, "threshold_shift_V": -0.78, "largest_force_left_eV_per_angstrom": 0.777, "dopants": {"Mg": {"effective_coordination_number": 4.12, "oxygen_bond_angstrom": 2.007, "share_of_its_oxygens_on_Si": 0.69, "share_of_its_oxygens_on_Hf": 0.44}, "Sm": {"effective_coordination_number": 6.16, "oxygen_bond_angstrom": 2.382, "share_of_its_oxygens_on_Si": 0.6, "share_of_its_oxygens_on_Hf": 0.56}}, "Si_O_Si_bridges": 38, "oxygens_on_one_Si": 20, "O_O_bonds": 0}, "structure_from_the_learned_potentials": {"cell_angstrom": [10.5, 10.5, 29.0], "elements": "Si O O O O Si Si O O O Si O Si O O Si Si O Si Si O O O O O O O Si O O Si O O O O O O O Si O Si Si O O Si O Si O O O O Si O O O O Si O O O Si O O Si O O Si O O Si Si Si O Hf Hf O O O O O O O O Hf O Hf O O O O O Hf O Hf O Hf O O O O O Hf Hf O O Hf Hf O O O O O Hf Hf O O O O Hf Hf O O O O Hf Hf O O O O Hf Hf O O Hf Hf O Hf Hf O O O Hf O O O O Sm Mg Mg O Sm O Sm Sm O O Mg O Mg O O", "tags": "000001011011011100101010101100101100001101100101011011011110000110100100221222121111112221212121122121112212111222111122122112111222222112212211111111111111111111", "positions_angstrom": [[2.89, 8.423, 5.896], [7.888, 6.806, 6.245], [8.286, 2.009, 7.223], [9.665, 8.575, 5.748], [4.387, 8.602, 5.321], [1.768, 9.069, 13.601], [6.776, 9.222, 8.778], [4.328, 3.912, 9.785], [10.029, 5.501, 13.202], [8.072, 8.752, 7.914], [0.795, 7.276, 18.766], [9.62, 1.029, 11.324], [1.938, 3.24, 6.964], [6.864, 0.021, 9.72], [7.712, 2.388, 12.908], [9.186, 5.232, 9.979], [1.843, 8.073, 8.438], [3.144, 2.26, 6.484], [7.564, 8.594, 13.946], [1.388, 6.0, 6.438], [5.861, 2.013, 10.612], [4.971, 0.527, 5.731], [3.605, 2.885, 18.079], [1.742, 9.541, 5.539], [0.288, 5.087, 10.054], [8.966, 5.626, 8.433], [8.488, 3.926, 10.646], [10.2, 6.844, 14.111], [0.643, 9.047, 7.896], [0.4, 2.81, 6.659], [0.34, 1.273, 10.282], [2.182, 4.626, 6.201], [8.499, 6.469, 10.843], [8.851, 7.72, 14.418], [7.006, 9.18, 5.486], [5.868, 2.868, 6.176], [1.496, 6.551, 7.97], [10.315, 5.756, 6.141], [2.688, 9.649, 10.752], [6.461, 8.01, 9.831], [8.16, 8.385, 6.32], [5.577, 0.37, 10.705], [5.939, 10.487, 12.19], [10.125, 0.452, 6.269], [8.85, 5.644, 6.809], [0.965, 2.68, 10.736], [0.329, 9.528, 6.359], [1.514, 0.182, 10.414], [4.987, 1.571, 8.235], [1.139, 0.012, 14.041], [2.297, 8.281, 9.955], [9.874, 1.693, 7.24], [6.324, 8.284, 14.969], [7.24, 8.098, 12.415], [2.157, 7.042, 5.461], [6.064, 5.936, 11.516], [7.018, 7.17, 11.106], [2.413, 4.67, 11.312], [1.11, 2.662, 13.819], [5.635, 9.435, 7.651], [4.702, 1.822, 6.642], [6.578, 3.609, 8.537], [3.113, 8.473, 7.513], [4.282, 4.476, 14.585], [0.672, 7.929, 13.304], [1.97, 3.516, 8.548], [1.556, 4.048, 10.075], [10.328, 1.296, 8.725], [8.047, 4.34, 6.345], [5.326, 2.857, 9.253], [7.188, 3.207, 7.067], [5.518, 9.542, 6.038], [3.457, 2.051, 21.851], [10.456, 0.581, 23.244], [2.509, 1.609, 14.807], [6.952, 2.051, 21.856], [5.201, 4.538, 23.621], [5.207, 6.98, 23.672], [4.103, 0.798, 13.904], [5.208, 9.788, 23.617], [10.435, 8.459, 18.039], [3.538, 0.754, 16.531], [8.886, 3.149, 20.042], [3.563, 8.199, 19.014], [9.928, 3.679, 17.623], [10.364, 4.21, 19.59], [10.453, 4.579, 21.664], [10.451, 7.302, 21.859], [10.462, 9.83, 21.66], [6.634, 3.378, 17.094], [1.709, 9.785, 23.615], [9.772, 1.702, 17.402], [3.454, 4.58, 21.666], [3.792, 4.355, 19.526], [10.454, 2.054, 21.858], [6.278, 1.191, 13.704], [1.506, 8.157, 19.975], [3.454, 7.3, 21.861], [8.702, 4.538, 23.62], [8.649, 8.654, 20.015], [6.959, 7.298, 21.853], [2.393, 1.275, 18.151], [5.288, 1.992, 17.132], [2.123, 6.676, 18.083], [1.708, 1.727, 23.668], [3.457, 0.581, 23.242], [5.857, 6.696, 17.141], [8.7, 6.983, 23.679], [4.783, 5.613, 15.712], [8.733, 0.264, 18.514], [7.71, 4.932, 14.764], [3.46, 9.825, 21.661], [6.955, 5.832, 23.248], [8.703, 3.168, 22.146], [0.578, 1.134, 19.056], [2.846, 5.158, 14.155], [2.837, 9.971, 18.735], [6.89, 8.33, 17.953], [6.953, 0.583, 23.247], [8.704, 8.418, 22.144], [4.707, 6.029, 18.679], [1.702, 4.535, 23.62], [8.708, 9.791, 23.612], [5.198, 3.318, 20.079], [10.249, 9.869, 19.561], [1.704, 8.416, 22.144], [10.155, 6.192, 19.112], [4.221, 8.079, 17.089], [2.766, 8.562, 14.787], [5.202, 1.732, 23.674], [5.204, 3.171, 22.146], [5.207, 8.416, 22.145], [1.698, 6.977, 23.674], [6.955, 9.828, 21.663], [10.45, 5.831, 23.25], [6.849, 9.758, 19.373], [1.775, 3.588, 19.886], [1.705, 3.169, 22.144], [3.452, 5.83, 23.251], [7.712, 5.914, 17.428], [8.702, 1.731, 23.673], [6.956, 4.576, 21.665], [8.219, 4.226, 16.422], [0.448, 6.481, 15.502], [5.205, 4.117, 13.294], [5.814, 0.666, 18.489], [5.218, 8.634, 19.986], [9.752, 1.324, 13.663], [8.61, 7.396, 18.353], [7.991, 2.062, 10.886], [1.105, 1.456, 16.556], [7.625, 4.694, 12.718], [8.943, 2.148, 15.675], [2.554, 6.643, 15.815], [4.637, 9.596, 15.486], [4.134, 10.275, 10.293], [7.89, 10.236, 13.921], [1.306, 4.495, 13.009], [2.719, 9.254, 12.298], [4.383, 4.82, 11.477], [3.925, 3.088, 15.383], [6.09, 0.875, 15.641]]}, "structure_after_r2SCAN": {"cell_angstrom": [10.5, 10.5, 29.0], "elements": "Si O O O O Si Si O O O Si O Si O O Si Si O Si Si O O O O O O O Si O O Si O O O O O O O Si O Si Si O O Si O Si O O O O Si O O O O Si O O O Si O O Si O O Si O O Si Si Si O Hf Hf O O O O O O O O Hf O Hf O O O O O Hf O Hf O Hf O O O O O Hf Hf O O Hf Hf O O O O O Hf Hf O O O O Hf Hf O O O O Hf Hf O O O O Hf Hf O O Hf Hf O Hf Hf O O O Hf O O O O Sm Mg Mg O Sm O Sm Sm O O Mg O Mg O O", "tags": "000001011011011100101010101100101100001101100101011011011110000110100100221222121111112221212121122121112212111222111122122112111222222112212211111111111111111111", "positions_angstrom": [[2.89, 8.423, 5.896], [7.888, 6.806, 6.245], [8.286, 2.009, 7.223], [9.665, 8.575, 5.748], [4.387, 8.602, 5.321], [1.9, 9.052, 13.733], [6.776, 9.222, 8.778], [4.324, 3.929, 9.762], [9.939, 5.602, 13.228], [8.072, 8.752, 7.914], [0.229, 7.182, 18.732], [9.607, 1.081, 11.352], [1.938, 3.24, 6.964], [6.827, 0.038, 9.686], [7.568, 2.383, 12.976], [9.144, 5.169, 9.968], [1.843, 8.073, 8.438], [3.144, 2.26, 6.484], [7.602, 8.756, 13.787], [1.388, 6.0, 6.438], [5.824, 2.011, 10.62], [4.971, 0.527, 5.731], [2.857, 2.542, 18.036], [1.742, 9.541, 5.539], [0.239, 4.992, 10.075], [8.966, 5.626, 8.433], [8.44, 3.874, 10.646], [10.011, 6.8, 14.337], [0.643, 9.047, 7.896], [0.4, 2.81, 6.659], [0.332, 1.242, 10.3], [2.182, 4.626, 6.201], [8.476, 6.418, 10.803], [8.693, 7.74, 14.461], [7.006, 9.18, 5.486], [5.868, 2.868, 6.176], [1.496, 6.551, 7.97], [10.315, 5.756, 6.141], [2.662, 9.575, 10.817], [6.449, 8.006, 9.796], [8.16, 8.385, 6.32], [5.563, 0.369, 10.725], [6.121, 10.413, 12.123], [10.125, 0.452, 6.269], [8.85, 5.644, 6.809], [1.06, 2.61, 10.724], [0.329, 9.528, 6.359], [1.454, 0.091, 10.518], [4.987, 1.571, 8.235], [1.305, 0.078, 13.842], [2.298, 8.246, 9.95], [9.874, 1.693, 7.24], [6.236, 8.963, 14.629], [7.378, 8.116, 12.316], [2.157, 7.042, 5.461], [6.022, 6.012, 11.481], [7.036, 7.184, 11.053], [2.387, 4.712, 11.278], [1.136, 2.81, 13.741], [5.635, 9.435, 7.651], [4.702, 1.822, 6.642], [6.578, 3.609, 8.537], [3.113, 8.473, 7.513], [4.11, 4.58, 14.586], [0.796, 7.843, 13.91], [1.97, 3.516, 8.548], [1.555, 4.013, 10.069], [10.328, 1.296, 8.725], [8.047, 4.34, 6.345], [5.324, 2.856, 9.26], [7.188, 3.207, 7.067], [5.518, 9.542, 6.038], [2.817, 1.851, 21.854], [9.816, 0.381, 23.247], [2.655, 1.639, 14.366], [6.313, 1.85, 21.858], [4.562, 4.338, 23.624], [4.568, 6.779, 23.674], [4.256, 1.297, 13.386], [4.569, 9.588, 23.62], [9.869, 8.38, 18.013], [3.18, 0.744, 16.148], [8.262, 3.005, 20.04], [2.999, 7.9, 19.092], [9.434, 3.487, 17.661], [9.714, 4.127, 19.608], [9.814, 4.379, 21.667], [9.811, 7.102, 21.861], [9.822, 9.63, 21.662], [5.849, 3.732, 17.198], [1.069, 9.585, 23.618], [9.233, 1.513, 17.385], [2.814, 4.379, 21.668], [3.041, 3.972, 19.575], [9.815, 1.853, 21.86], [6.315, 1.003, 13.754], [0.888, 8.115, 19.959], [2.815, 7.1, 21.864], [8.063, 4.338, 23.622], [8.02, 8.513, 19.986], [6.319, 7.098, 21.855], [1.824, 0.838, 17.685], [4.729, 2.102, 17.081], [1.568, 6.558, 18.117], [1.069, 1.526, 23.67], [2.818, 0.38, 23.245], [5.325, 6.098, 17.555], [8.061, 6.783, 23.682], [4.57, 5.661, 15.764], [8.142, 0.159, 18.562], [7.646, 4.992, 14.917], [2.821, 9.625, 21.663], [6.315, 5.632, 23.251], [8.063, 2.968, 22.149], [0.166, 0.817, 18.911], [2.697, 5.258, 14.122], [2.44, 9.587, 18.279], [6.307, 8.211, 17.87], [6.314, 0.383, 23.249], [8.065, 8.218, 22.146], [3.974, 5.685, 19.007], [1.062, 4.335, 23.622], [8.069, 9.591, 23.614], [4.506, 2.958, 20.058], [9.662, 9.737, 19.585], [1.064, 8.216, 22.146], [9.603, 6.119, 19.138], [3.873, 7.611, 17.331], [2.917, 8.746, 14.958], [4.563, 1.531, 23.677], [4.564, 2.97, 22.149], [4.568, 8.216, 22.148], [1.059, 6.777, 23.676], [6.316, 9.628, 21.666], [9.81, 5.631, 23.252], [6.262, 9.606, 19.37], [1.057, 3.423, 19.97], [1.066, 2.968, 22.147], [2.812, 5.63, 23.254], [7.317, 5.766, 17.649], [8.063, 1.531, 23.676], [6.316, 4.376, 21.667], [7.727, 4.091, 16.539], [0.0, 6.276, 15.776], [5.07, 4.369, 13.321], [5.252, 0.408, 18.2], [4.682, 8.448, 19.987], [9.79, 1.439, 13.783], [8.097, 7.376, 18.264], [7.93, 2.026, 10.977], [0.353, 1.082, 16.3], [7.514, 4.736, 12.782], [8.306, 2.137, 15.761], [2.207, 6.736, 15.775], [4.802, 9.42, 16.216], [4.098, 10.26, 10.399], [8.17, 10.298, 13.831], [1.235, 4.64, 12.94], [2.697, 8.996, 12.317], [4.352, 4.888, 11.444], [3.761, 3.179, 15.394], [5.796, 1.072, 15.712]]}, "notes_on_the_results": {"known_limit": "Where our DFT code holds a lanthanide's 4f shell in the core, it uses pslibrary's PAW files with an added f projector. That projector was set by agreement with VASP, so a repeat in VASP isn't wholly independent. "}, "run_times": ["melt and quench of 2 cells with the learned potential PET-MAD, 64 runs (162 atoms): 2,073 to 5,385 s each on 4 vCPUs (AMD EPYC, Intel Xeon).", "r²SCAN relaxation in our DFT code, 128 runs (162 atoms): 126 to 837 s each on 16 vCPUs (AMD EPYC, Intel Xeon).", "HSE06 single point in our DFT code, 4 runs (162 atoms): 454 to 574 s each on 16 vCPUs (AMD EPYC)."]}